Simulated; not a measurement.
{"formula": "C8H20S2Si2", "space_group": "P-1", "property": "relaxed structure and formation energy", "method": {"name": "r²SCAN+rVV10", "program": "dft", "known_error": "On molecular and organic crystals with hydrogen in our tests, none with a Hubbard U, it put 14 formation energies 0.1 eV per atom below their measured enthalpies, and made volumes 5% too small, on average. Its competing phases and elements may have used any of our builds. Put on one zero, their energies agreed within 0.13 meV per atom in nine of ten, but about one magnetic run in fifty ended in another state."}, "notes": ["The hull is built from a list of measured and predicted phases of these elements, in the same method. Most of those were relaxed by a learned potential and then loosely by DFT, which in a few left the potential's cell as it was.", "The formation energy leaves out zero-point energy, which matters with so much hydrogen.", "The cohesive energy is relative to free atoms, and not to free molecules.", "An organic compound can lie far above the hull and still keep, since its bonds change only over high barriers.", "The groups are judged by their atoms' distances, and leave out bonds to metals.", "A label such as Si1 counts that element's sites, in the structure's order.", "Our list of phases has no other structure of this formula, so none was compared.", "In a crystal of molecules, the gap in r²SCAN+rVV10 was typically 35 to 45% narrower than by G₀W₀ in our tests."], "values": {"formation_energy_eV_per_atom": -0.168, "energy_above_hull_meV_per_atom": 124, "cohesive_energy_eV_per_atom": 4.05, "band_gap_eV": 4.41, "gap_is_direct": false, "least_direct_gap_eV": 4.45, "density_g_per_cm3": 1.24, "volume_Å3_per_atom": 9.91, "magnetic_order": "none", "covalent_groups_of_non_metals_per_formula_unit": {"C8H20S2Si2": 1}, "dimensions_of_bonding": 0, "is_polar": false, "nearest_neighbours_Å": {"C–H": 1.09, "C–S": 1.81, "Si–C": 1.86}, "neighbours": {"Si1 and Si2": "4 C at 1.86 to 1.89 Å [SiC₄ tetrahedron, angles 104 to 115°]", "C1, C3, C4 and C6": "2 H at 1.09 to 1.10 Å (105 to 106° apart), 1 S at 1.81 Å and 1 Si at 1.89 Å (S–C–Si 117 to 121°)", "C2, C5, C7 and C8": "3 H at 1.09 Å and 1 Si at 1.86 to 1.87 Å", "H1, H2, H3, H4, H5, H6, H7, H8, H9, H10, H11, H12, H13, H14, H15, H16, H17, H18, H19 and H20": "1 C at 1.09 to 1.10 Å", "S1 and S2": "2 C at 1.81 Å (105° apart)"}, "lowest_mixture_of_other_formulas": [{"formula": "CH4", "space_group": "I-43m", "share_of_atoms": 0.781, "formation_energy_eV_per_atom": -0.258, "structure_is_from": "the Materials Project"}, {"formula": "SiS2", "space_group": "P2_1/c", "share_of_atoms": 0.094, "formation_energy_eV_per_atom": -0.753, "structure_is_from": "the Materials Project"}, {"formula": "SiC", "space_group": "P6_3mc", "share_of_atoms": 0.062, "formation_energy_eV_per_atom": -0.324, "structure_is_from": "the Materials Project"}, {"formula": "C", "share_of_atoms": 0.062}], "energy_above_that_mixture_meV_per_atom": 124}, "structure": {"cell": {"a": 6.534, "b": 9.775, "c": 10.569, "alpha": 98.57, "beta": 96.42, "gamma": 105.78}, "sites": [["Si", "2i", 0.1424, 0.4202, 0.2482], ["Si", "2i", 0.2412, 0.0051, 0.7523], ["C", "2i", 0.1105, 0.876, 0.595], ["C", "2i", 0.1328, 0.1634, 0.7786], ["C", "2i", 0.1614, 0.626, 0.7773], ["C", "2i", 0.2112, 0.9195, 0.901], ["C", "2i", 0.2418, 0.5777, 0.3856], ["C", "2i", 0.2519, 0.2719, 0.2954], ["C", "2i", 0.2393, 0.4634, 0.0955], ["C", "2i", 0.4687, 0.9324, 0.2641], ["H", "2i", 0.0322, 0.8651, 0.201], ["H", "2i", 0.0474, 0.894, 0.9239], ["H", "2i", 0.1445, 0.9418, 0.5198], ["H", "2i", 0.1377, 0.2175, 0.6951], ["H", "2i", 0.1962, 0.5284, 0.8016], ["H", "2i", 0.195, 0.7942, 0.5779], ["H", "2i", 0.2361, 0.2415, 0.8618], ["H", "2i", 0.173, 0.6647, 0.3684], ["H", "2i", 0.1956, 0.5438, 0.475], ["H", "2i", 0.2235, 0.6417, 0.687], ["H", "2i", 0.1506, 0.3782, 0.0132], ["H", "2i", 0.216, 0.5653, 0.0757], ["H", "2i", 0.2322, 0.182, 0.2157], ["H", "2i", 0.3107, 1.003, 0.9826], ["H", "2i", 0.4175, 0.6211, 0.4002], ["H", "2i", 0.3759, 0.8502, 0.1807], ["H", "2i", 0.4265, 0.3225, 0.3216], ["H", "2i", 0.4108, 0.4729, 0.1], ["H", "2i", 0.398, 0.0218, 0.2744], ["H", "2i", 0.4525, 0.8846, 0.3511], ["S", "2i", 0.1783, 0.2064, 0.4405], ["S", "2i", 0.3177, 0.7676, 0.9111]], "relaxed_in": "r²SCAN+rVV10", "before_relaxation": {"source": "a measured one from the Crystallography Open Database", "space_group": "P-1", "cell": {"a": 6.67, "b": 9.804, "c": 10.894, "alpha": 98.97, "beta": 95.84, "gamma": 106.35}, "sites": [["Si", "2i", 0.1555, 0.4189, 0.2524], ["Si", "2i", 0.2328, 0.0058, 0.7529], ["C", "2i", 0.1067, 0.8761, 0.6006], ["C", "2i", 0.1222, 0.1605, 0.7719], ["C", "2i", 0.1414, 0.6271, 0.7775], ["C", "2i", 0.1974, 0.9222, 0.8968], ["C", "2i", 0.2473, 0.5737, 0.3882], ["C", "2i", 0.256, 0.2696, 0.2962], ["C", "2i", 0.2639, 0.4665, 0.109], ["C", "2i", 0.4809, 0.9316, 0.2579], ["H", "2i", 0.013, 0.866, 0.22], ["H", "2i", 0.056, 0.8998, 0.9156], ["H", "2i", 0.139, 0.9321, 0.5347], ["H", "2i", 0.14, 0.214, 0.711], ["H", "2i", 0.161, 0.543, 0.7996], ["H", "2i", 0.173, 0.802, 0.5881], ["H", "2i", 0.19, 0.227, 0.844], ["H", "2i", 0.194, 0.648, 0.374], ["H", "2i", 0.198, 0.542, 0.461], ["H", "2i", 0.2, 0.6371, 0.7017], ["H", "2i", 0.218, 0.393, 0.044], ["H", "2i", 0.235, 0.547, 0.085], ["H", "2i", 0.243, 0.193, 0.2276], ["H", "2i", 0.288, 0.998, 0.9678], ["H", "2i", 0.381, 0.612, 0.399], ["H", "2i", 0.405, 0.862, 0.187], ["H", "2i", 0.409, 0.314, 0.3217], ["H", "2i", 0.412, 0.49, 0.116], ["H", "2i", 0.424, 0.01, 0.265], ["H", "2i", 0.459, 0.894, 0.329], ["S", "2i", 0.1776, 0.202, 0.4351], ["S", "2i", 0.2926, 0.7679, 0.9086]]}}, "measured": ["The calculation began from the structure of COD 4111080 (Journal of the American Chemical Society, 2006, doi:10.1021/ja065037j)."], "notes_on_the_results": {"notes": ["DFT reaches this structure both by itself and after a learned potential has taken the relaxation's first steps. No distortion of lower symmetry was looked for, except any that an order of spins or orbitals brings, so the crystal may be unstable against one.", "The strongest bonds, judged by their lengths, form separate Si₂C₈H₂₀S₂ groups, and the shortest contact between those is H–H at 2.15 Å. Between atoms other than H it is C–S at 3.69 Å.", "The formation energy is relative to diamond Si, graphite, H₂ molecules and orthorhombic S₈.", "The SiS₂ in the mixture lies 7 meV per atom below a measured form, which is in space group Ibam (COD 1010272).", "No moments survive from a start with parallel spins.", "The band gap is indirect, from the zone-boundary point k = (0.5, 0, −0.5) to a point near k = (0.4, −0.29, 0.42). At their nearest, the two edges' k-points lie 0.26 Å⁻¹ apart. The least direct gap lies at the zone-boundary point k = (0.5, 0, −0.5). Here k is in the reciprocal axes of the conventional cell."]}, "run_times": {"relaxation_and_ground_state": ["The learned potential PET-MAD, first guess at the structure, which DFT may not use (64 atoms): 47 s on 4 vCPUs (AMD EPYC).", "r²SCAN+rVV10 single point, 2 runs (64 atoms, spin-polarised): 14 s (18 k-points) and 15 s (16 k-points) on 16 vCPUs (AMD EPYC).", "r²SCAN+rVV10 relaxation, 4 runs (64 atoms): from 11 s (16 k-points, 2 steps) to 39 s (18 k-points, 13 steps) on 16 vCPUs (AMD EPYC), summing to 92 s.", "r²SCAN+rVV10 single point with band energies, 4 runs (64 atoms, 16 k-points): from 11 s (bands at 15 k-points) to 25 s (bands at 86 k-points) on 16 vCPUs (AMD EPYC), summing to 75 s.", "Together these used 55 vCPU-minutes."]}}